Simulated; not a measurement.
{"formula": "Ba2YTaO6", "space_group": "Fm-3m", "property": "point defect", "of": {"defect": "O vacancy"}, "method": {"name": "r²SCAN supercell at one k-point, searched from several starting structures in PBEsol, corrected for its size, and set against HSE06's band edges", "program": "VASP 6.6.1, with our DFT code for the band edges and the permittivity, and pydefect 0.10.1 for the correction", "known_error": "Seven anion vacancies' levels were 0.6 eV from measured ones on average; formation energies were 0.5 eV off for Schottky and Frenkel pairs, nearly all in halides, and a like calculation of neutral oxygen vacancies was 0.8 eV off."}, "notes": ["Charges from +2 to 0 were calculated, in a supercell of 60 atoms whose images lie 10.4 Å apart. There, at one mean-value k-point, away from Γ, VASP relaxed seven defect structures with PBEsol, and then, with r²SCAN, the best at each charge that the defect held. A relaxation stops, often at its first step in the second functional, once it is predicted to gain under 4 meV more in the first or 8 meV in the second, and that gain is counted. One that runs out of steps may have up to 50 meV left. The size correction (after Kumagai and Oba) uses a static permittivity of 44.", "In such a compound of Ta, HSE06's gap may be too wide as well as too narrow, and the levels' depths err with it. The edges' error also passes into the formation energies of charged states, and of those with a shallow or localised carrier.", "The remaining notes are on the crystal's structure and ground state.", "In a wide-gap oxide of Ti, V, Nb, Ta, Mo or W, the gap in r²SCAN is typically 0 to 15% below the measured edge of absorption, by our tests."], "caution": "Some of these results are doubtful; see the notes after them.", "structure": {"cell": {"a": 8.458}, "sites": [["Ba", "8c", 0.25, 0.25, 0.25], ["Y", "4a", 0, 0, 0], ["Ta", "4b", 0.5, 0.5, 0.5], ["O", "24e", 0.2643, 0, 0]], "relaxed_in": "r²SCAN", "starting_structure": "a calculated one from the Materials Project"}, "values": {"host_band_gap_eV": 4.96, "stable_charges": [2, 1, 0], "further_charges_may_be_stable": true, "transition_levels": [{"charges": "+2/+1", "above_valence_band_eV": 3.34, "below_conduction_band_eV": 1.63}, {"charges": "+1/0", "above_valence_band_eV": 4.19, "below_conduction_band_eV": 0.77}], "formation_energy_with_fermi_level_at_valence_band_top_eV": {"+2": -6.17, "+1": -2.83, "0": 1.35}, "formation_energy_with_fermi_level_in_mid_gap_eV": -1.21, "growth_for_these_energies": {"favours_the_defect": "most", "chemical_potentials_from_elements_at_0_K_eV": {"O": -5.55}, "in_equilibrium_with": ["elemental Ta", "solid Ba₂O from our own calculations", "solid BaY₂O₄ from the Materials Project"]}, "opposite_growth": {"chemical_potentials_from_elements_at_0_K_eV": {"O": -1.1}, "in_equilibrium_with": ["O₂ gas at 1000 K and 1 bar"], "adds_to_formation_energy_eV": 4.45}, "unpaired_electrons": {"+2": 0, "+1": 1, "0": 0}, "capture_of_a_carrier": {"charge_before": 1, "captures": "hole", "zero_phonon_line_eV": 3.34, "relaxation_energy_eV": 1.08, "mean_phonon_energy_meV": 50, "huang_rhys_factor": 21.6, "classical_barrier_to_nonradiative_capture_eV": 1.17, "emission_peak_if_radiative_eV": 2.25, "emission_width_at_300_K_eV": 0.63}}, "ground_state": {"method": "r²SCAN", "program": "our DFT code", "energy_above_hull_meV_per_atom": 0, "magnetic_order": "none"}, "notes_on_the_results": {"notes": ["The perfect crystal gains by a distortion that a defect or a carrier set off in another calculation, so it is probably unstable at 0 K, and these numbers are for the undistorted form.", "Aligned by the mean electrostatic potential, HSE06's valence-band top lies 0.72 eV below r²SCAN's, and its conduction-band bottom 0.28 eV above r²SCAN's, whose gap is 3.96 eV with the supercell's settings. These values leave out spin–orbit coupling, which narrows the ground state's gap by 0.07 eV. Unless it is said below, a deep level stays put while those edges move, so its depth changes by that edge's shift.", "At a charge of +2, its nearest Ta (at first 1.99 Å away) moves about 0.15 Å outwards, and its nearest Y (at first 2.24 Å away) moves about 0.1 Å outwards. At a charge of +1, with one unpaired electron and 47% of the atoms' spin on one Y and one Ta, its nearest Ta (at first 1.99 Å away) moves about 0.05 Å outwards, and its nearest Y (at first 2.24 Å away) moves by under 0.05 Å on average. At a charge of 0, its nearest Ta (at first 1.99 Å away) moves by under 0.05 Å on average, and its nearest Y (at first 2.24 Å away) moves about 0.05 Å inwards.", "At a charge of +1 the defect can capture a hole from the valence-band top, which frees 3.34 eV. The atoms then move, by 2.8 amu^½ Å in mass-weighted distance, and give 1.08 eV to phonons, so the emission peaks at 2.25 eV. Of that relaxation, 0.37 eV is the correction for the cell's size, mostly for the ions' polarisation beyond it. The motion and its forces are only those within the cell. By the forces that set off that motion, the phonons' mean energy is 50 meV, and so the Huang–Rhys factor is 22. That makes the band 0.55 eV wide at half its height in the cold, and 0.63 eV at 300 K. The two states' parabolas cross 1.2 eV up, which is the classical barrier to capture without light. Any error in HSE06's gap passes into these energies. Stiff modes rule the phonons' mean energy, so the Huang–Rhys factor is a lower bound. The hole is taken from its band's edge, though by this method it first traps itself in this crystal, by 0.47 eV, which would lower the zero-phonon line by as much. In our tests in GaN, this method's emission peaks were 0.15 to 0.9 eV too low.", "No run was made at a negative charge, since the search stops where PBEsol shows no level of the defect's own for more electrons, so such a state isn't ruled out.", "O₂ is taken as no richer than at 1000 K and 1 bar, and all else is at 0 K. With the Fermi level less than 3.08 eV above the valence-band top its energy is below zero, so it would form until it had pushed the Fermi level back.", "Another form of this crystal is 1 meV per atom lower, so this one may be unstable to a distortion that this supercell can't hold."]}, "run_times": {"this_property": ["Our DFT code, HSE06 single point (10 atoms, 4×4×4 k-mesh): 15 s on 16 vCPUs (AMD EPYC).", "Our DFT code, r²SCAN single point with band energies (10 atoms, 5×5×5 k-mesh, bands at 4 k-points): 6 s on 4 vCPUs (AMD EPYC).", "Our DFT code, r²SCAN DFPT Γ-point phonons, permittivity and Born charges with their ground state (10 atoms, 4×4×4 k-mesh, further k-points of its own for the field's response): 40 s on 4 vCPUs (Intel Xeon).", "pydefect, finite-size charge corrections, 8 runs: 2 to 4 s each on 4 vCPUs (AMD EPYC), summing to 21 s.", "Its runs, timed or not, include those on the perfect crystal, and any on an element, but not those behind its hull of competing phases."]}}